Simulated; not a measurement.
{"material": "amorphous Ge₃₄Sb₃₄Te₃₂", "nominal_atomic_percent": {"Ge": 34.0, "Sb": 34.0, "Te": 32.0}, "how_its_cells_were_made": "A learned potential (a NEP) cooled 6 melts of about 100 atoms (starting temperature 1200 K) at 0.7 K/ps, under 0.3 GPa, and another, PET-MAD, annealed them. VASP, in r²SCAN+rVV10 without spin, then relaxed each glass's atoms and volume at 0 K. The melts were cooled under a load, which was chosen to bring six trial glasses near their measured densities. So fast a quench leaves more disorder than a real glass has, and the composition may really crystallise or unmix.", "cell": "Number 2 of 6. One cell's values scatter about the glass's.", "atoms_in_the_cell": {"Ge": 34, "Sb": 34, "Te": 32}, "structure": {"method": "A learned potential's quench, last relaxed in r²SCAN+rVV10 by our DFT code.", "cubic_cell_side_angstrom": 14.579, "positions_angstrom": {"Ge": [[10.86, 7.02, 4.17], [3.8, 14.27, 10.42], [10.85, 4.56, 4.49], [12.56, 14.49, 1.96], [4.29, 9.12, 12.37], [6.0, 8.89, 14.17], [6.06, 13.72, 1.82], [9.77, 7.4, 6.33], [3.72, 6.65, 7.12], [5.84, 7.85, 6.75], [13.81, 11.26, 3.13], [5.83, 9.09, 4.63], [11.48, 7.69, 12.14], [9.49, 11.02, 4.59], [7.77, 13.1, 9.27], [4.11, 5.3, 14.25], [4.15, 10.88, 4.42], [10.13, 9.78, 6.69], [2.2, 6.46, 5.1], [7.79, 1.73, 7.09], [11.3, 11.23, 2.9], [5.53, 6.92, 0.97], [11.06, 9.57, 1.04], [5.44, 10.15, 10.42], [12.73, 10.66, 9.5], [13.2, 7.75, 4.67], [0.86, 3.21, 12.65], [7.83, 9.67, 3.3], [0.25, 12.98, 4.67], [0.62, 14.47, 8.7], [8.4, 13.12, 5.3], [2.48, 3.31, 2.04], [6.47, 14.26, 4.19], [1.45, 10.99, 10.48]], "Sb": [[9.23, 13.08, 14.15], [11.26, 3.92, 7.11], [12.3, 2.17, 0.55], [4.46, 13.23, 5.7], [8.67, 3.9, 8.33], [9.39, 2.21, 1.07], [13.56, 1.66, 11.45], [6.74, 11.03, 1.21], [7.31, 11.72, 11.53], [6.59, 2.33, 4.75], [3.42, 13.49, 1.24], [10.09, 13.54, 2.25], [6.99, 8.49, 9.02], [9.4, 2.38, 3.9], [14.48, 3.55, 5.65], [0.55, 8.88, 3.07], [14.42, 6.32, 6.58], [3.6, 6.67, 11.53], [7.38, 5.28, 1.85], [9.54, 2.23, 10.58], [6.33, 6.15, 10.59], [0.47, 5.86, 12.84], [8.96, 4.67, 14.08], [11.58, 6.55, 8.13], [12.38, 5.96, 14.08], [9.9, 6.31, 10.48], [3.77, 10.69, 1.78], [2.44, 3.54, 9.18], [11.62, 4.13, 11.54], [13.93, 5.49, 10.1], [10.39, 10.03, 12.98], [9.32, 7.76, 2.1], [10.01, 0.34, 6.51], [7.18, 0.52, 14.35]], "Te": [[12.74, 9.81, 6.3], [7.81, 7.67, 12.71], [7.56, 6.1, 5.74], [13.42, 8.53, 0.58], [2.81, 1.07, 7.83], [3.3, 2.69, 11.74], [13.05, 0.3, 4.54], [13.29, 1.71, 8.65], [6.96, 11.78, 7.12], [11.24, 0.34, 13.1], [7.37, 3.3, 12.21], [10.29, 13.69, 9.01], [2.21, 10.52, 13.02], [5.26, 13.22, 12.75], [2.14, 9.66, 5.62], [12.6, 11.53, 12.05], [13.68, 8.33, 10.82], [0.79, 12.32, 7.16], [10.1, 10.03, 9.35], [2.5, 7.86, 9.09], [13.13, 4.06, 3.17], [5.18, 3.26, 1.32], [1.87, 5.78, 1.14], [6.47, 0.78, 9.21], [2.44, 14.37, 3.8], [2.63, 3.73, 4.86], [4.91, 4.5, 8.18], [4.31, 7.4, 3.25], [3.77, 11.71, 9.13], [0.86, 1.71, 0.17], [1.11, 13.67, 11.24], [14.26, 12.74, 0.98]]}}, "density": {"method": "The volume that VASP's r²SCAN+rVV10 gave after the learned potential's quench.", "known_error": "It was about 4% under the measured density in 32 chalcogenide glasses and films.", "g_per_cm3": 5.73}, "thermal_conductivity": {"method": "Calculated by the harmonic theory of Allen and Feldman, in r²SCAN+rVV10 without spin, by our plane-wave PAW DFT code. That relaxed the cell's atoms again at its volume, to 0.003 eV/Å, and found its force constants by perturbation theory, at 300 eV and Γ. They were interpolated to 4×4×4 wavevectors. The long-ranged forces of the Born charges are left out in this cell, where the filled and empty levels at that k-point, which may be a defect's, lie within 0.5 eV, and the levels there are smeared by 0.05 eV. A mode's diffusivity sums its couplings to the others by the heat flux, and we gave that sum's delta function a Gaussian's standard deviation of 0.33 meV, which is four spacings of the lower half of the modes. The modes have Bose–Einstein statistics, and the structure is frozen at every temperature. Anharmonicity, the long free paths of sound waves, any electrons' heat and a film's interfaces are left out.", "known_error": "It usually reads low, and it failed its check on changes. For about 35 chalcogenide glasses and films at room temperature, it gave a median of about 0.75 of the measured value, and 0.6 to 1.15 for eight in ten. Most bulk selenides read about 0.7, as did Ge₂Sb₂Te₅, the best-measured film, while one laboratory's films and two Te-rich glasses mostly read high. It followed the changes among bulk Ge–Ga–Se glasses, but among like tellurides it did worse than assuming none. Other temperatures are unchecked, and many such glasses soften or crystallise below 600 K.", "at_300_k_w_per_m_k": 0.161, "along_x_y_and_z_at_300_k_w_per_m_k": [0.163, 0.156, 0.163], "by_temperature_w_per_m_k": {"100 K": 0.15, "150 K": 0.156, "200 K": 0.159, "250 K": 0.16, "300 K": 0.161, "400 K": 0.161, "500 K": 0.162, "600 K": 0.162}, "notes_on_the_results": {"cautions": ["It had an imaginary mode of 13.3 cm⁻¹ at Γ, and was pushed along that and relaxed again."]}}, "run_times": ["r²SCAN+rVV10 relaxation, perturbation theory and Allen–Feldman sums in our DFT code (100 atoms): 1,897 s on 16 vCPUs (AMD EPYC)."]}